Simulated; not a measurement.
{"formula": "Gd4B3C4", "space_group": "P2/m", "property": "Mössbauer parameters", "of": {"nucleus": "155Gd"}, "method": {"name": "r²SCAN", "program": "dft", "known_error": "In our tests its isomer shifts missed 17 measured ones by 0.02 mm/s on average, of a range of 0.7."}, "notes": ["The parameters are for atoms at rest. Velocities are for the γ ray of 86.5 keV. The coupling is eQVzz, for the ground level's tabulated quadrupole moment Q of +1270 mb (Stone, IAEA, INDC(NDS)-0833, 2021). A site's number counts its element's sites in the structure's order.", "The isomer shift is against a source in SmPd₃, from the density at the nucleus by a straight line that is fitted to the measured shifts of 17 sites. Thirteen of those sites are in closely related silicides, and none is in an oxide. In our tests on three metals, Vzz was 0.4 to 1.6 times the measured one.", "Spin–orbit coupling is left out, which can move the gradients at and beside Gd. In our tests it moved some heavy elements' by next to nothing, and Bi's in Bi₂Se₃ by over half.", "The gradients are those of the magnetic state, whose order, uneven filling of the orbitals or slight distortion can give a site a gradient or an asymmetry that the structure's symmetry forbids.", "The remaining notes are on the crystal's structure and ground state.", "r²SCAN can choose the wrong magnetic order in a metal."], "caution": "The crystal's structure or ground state is in some doubt; see the notes after the results.", "values": {"sites": {"Gd1": {"isomer_shift_mm_per_s": 0.55, "quadrupole_coupling_mm_per_s": 4.61, "Vzz_1e21_V_per_m2": 10.5, "asymmetry": 0.05, "Vzz_axis": "towards a neighbouring C"}, "Gd2": {"isomer_shift_mm_per_s": 0.35, "quadrupole_coupling_mm_per_s": 9.88, "Vzz_1e21_V_per_m2": 22.4, "asymmetry": 0.06, "Vzz_axis": "towards a neighbouring C"}}, "mean_isomer_shift_mm_per_s": 0.45}, "structure": {"cell": {"a": 3.651, "b": 3.66, "c": 11.967, "beta": 97.18}, "sites": [["Gd", "2m", 0.2384, 0, 0.3466], ["Gd", "2n", 0.3522, 0.5, 0.8648], ["B", "1a", 0, 0, 0], ["B", "2n", 0.1788, 0.5, 0.5492], ["C", "2m", 0.1349, 0, 0.1208], ["C", "2n", 0.2676, 0.5, 0.6718]], "relaxed_in": "r²SCAN", "starting_structure": "a measured one from the Crystallography Open Database"}, "ground_state": {"method": "r²SCAN", "program": "dft", "energy_above_hull_meV_per_atom": 5, "magnetic_order": "antiferromagnetic", "kind_of_order_is_decided_in_this_method": false}, "notes_on_the_results": {"notes": ["No hyperfine field is given, since in our tests at Eu and Gd its contact part was 3 to 8 times the whole measured field.", "The remaining notes are on the crystal's structure and ground state.", "The crystal's relaxation began in space group P-1 with 11 atoms in the primitive cell, and ended within 0.03 Å of the higher symmetry of space group P2/m.", "The magnetic order is undecided, since the lowest states are too close to rank with confidence."]}, "run_times": {"this_property": ["r²SCAN single point with electric field gradients, 2 runs (22 atoms, spin-polarised): 3.0 min (280 k-points) and 3.9 min (572 k-points) on 16 vCPUs (AMD EPYC)."]}}